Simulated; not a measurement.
{"formula": "Ba2TeSe", "space_group": "P4/mmm", "property": "band gap under pressure", "method": {"name": "r²SCAN+rVV10, from cells of slightly less and more volume with the shape and atoms relaxed, at 0 K", "program": "dft", "known_error": "In our tests of r²SCAN on nine mostly stiff crystals without moments, the gap's dE/d ln V was on average 1.0 eV from the measured one and its dE/dP 7 meV per GPa, though a soft crystal's error per GPa can be many times that."}, "notes": ["The slopes leave out spin–orbit coupling, which can change them.", "The remaining notes are on the crystal's structure and ground state.", "The gap in r²SCAN+rVV10 is typically 20 to 30% too narrow, by our tests.", "With spin–orbit coupling a gap in r²SCAN+rVV10 is usually too narrow, so it needn't be nearer the real one than the gap without."], "caution": "The crystal's structure or ground state is in some doubt; see the notes after the results.", "values": {"gap_slope_with_pressure_meV_per_GPa": -53.3, "gap_slope_with_log_volume_eV": 1.91, "least_direct_gap_slope_with_log_volume_eV": 1.91, "hydrostatic_bulk_modulus_GPa": 35.8}, "structure": {"cell": {"a": 4.828, "c": 6.83}, "sites": [["Ba", "1a", 0, 0, 0], ["Ba", "1d", 0.5, 0.5, 0.5], ["Te", "1b", 0, 0, 0.5], ["Se", "1c", 0.5, 0.5, 0]], "relaxed_in": "r²SCAN+rVV10", "starting_structure": "a calculated one from the Alexandria database"}, "ground_state": {"method": "r²SCAN+rVV10", "program": "dft", "energy_above_hull_meV_per_atom": 38, "band_gap_eV": 2.04, "band_gap_with_spin_orbit_eV": 1.8, "magnetic_order": "none"}, "notes_on_the_results": {"notes": ["With 2% less and more volume (steps of 0.02 in ln V), and the shape and atoms relaxed, the pressure changes by +0.75 and −0.68 GPa, which is a bulk modulus of 35.8 GPa. Each 1% of volume changes a by 0.33% and c by 0.34%.", "The r²SCAN+rVV10 gap changes by −40 meV when squeezed and by +37 meV when stretched, so dE/d ln V is 1.91 eV and dE/dP is −53.3 meV per GPa.", "The gap stays direct, so the least direct gap has nearly the same slope.", "The remaining notes are on the crystal's structure and ground state.", "Another structure of this formula, one from Alexandria in space group R-3m, lies 26 meV per atom below the crystal."]}, "run_times": {"this_property": ["r²SCAN+rVV10 relaxation in a fixed cell, 5 runs (4 atoms, 256 k-points, 1 step): 6 to 8 s each on 4 vCPUs (AMD EPYC), summing to 36 s.", "r²SCAN+rVV10 single point with band energies, 3 runs (4 atoms, 64 k-points, bands at 33 k-points): 6 to 7 s each on 4 vCPUs (AMD EPYC), summing to 19 s.", "Together these used 3.7 vCPU-minutes."]}}